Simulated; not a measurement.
{"formula": "NaZnHP2O7", "space_group": "P-1", "property": "relaxed structure and formation energy", "method": {"name": "r²SCAN", "program": "dft", "known_error": "On oxides and halides in our tests, it missed measured formation enthalpies by 0.07 eV per atom and volumes by 1% on average. Its competing phases and elements may have used any of our builds. Put on one zero, their energies agreed within 0.13 meV per atom in nine of ten, but about one magnetic run in fifty ended in another state."}, "notes": ["The hull is built from a list of measured and predicted phases of these elements, in the same method. Most of those were relaxed by a learned potential and then loosely by DFT, which in a few left the potential's cell as it was.", "A label such as P1 counts that element's sites, in the structure's order.", "The formation energy is relative to bcc Na, hcp Zn, H₂ molecules, black P (measured enthalpies usually start from red P or else from white P, which lies higher) and O₂ molecules.", "Our list of phases has no other structure of this formula, so none was compared.", "The gap in r²SCAN is typically 20 to 30% too narrow, by our tests."], "values": {"formation_energy_eV_per_atom": -2.152, "energy_above_hull_meV_per_atom": 0, "cohesive_energy_eV_per_atom": 4.78, "band_gap_eV": 5.5, "gap_is_direct": false, "least_direct_gap_eV": 5.65, "density_g_per_cm3": 3.39, "volume_Å3_per_atom": 10.74, "magnetic_order": "none", "dimensions_of_bonding": 3, "is_polar": false, "nearest_neighbours_Å": {"H–O": 1.05, "P–O": 1.5, "Zn–O": 2.02, "Na–O": 2.35}, "neighbours": {"Na": "7 O at 2.35 to 2.94 Å [2 more O at 3.39 to 3.49 Å]", "Zn": "6 O at 2.02 to 2.29 Å [ZnO₆ octahedron, uneven bonds, angles 79 to 99°]", "H": "2 O at 1.05 and 1.42 Å (170° apart)", "P1 and P2": "4 O at 1.50 to 1.61 Å", "O1": "1 H at 1.42 Å, 1 P at 1.52 Å and 2 Na at 2.40 and 2.43 Å", "O2": "1 P at 1.54 Å, 2 Zn at 2.13 and 2.15 Å and 1 Na at 2.63 Å", "O3, O5 and O6": "1 P at 1.50 to 1.51 Å, 1 Zn at 2.02 to 2.05 Å (P–O–Zn 127 to 137°) and 1 Na at 2.35 to 2.55 Å", "O4": "1 H at 1.05 Å, 1 P at 1.57 Å, 1 Zn at 2.29 Å (P–O–Zn 142°) and 1 Na at 2.94 Å", "O7": "2 P at 1.59 and 1.61 Å (137° apart)"}, "shortest_distances_of_other_pairs_Å": {"Na–P": 3.09, "Zn–Zn": 3.3, "Na–Zn": 3.45, "Na–Na": 3.89}, "lowest_mixture_of_other_formulas": [{"formula": "NaZn2(HPO4)(PO4)", "space_group": "P-1", "share_of_atoms": 0.417, "formation_energy_eV_per_atom": -2.126, "structure_is_from": "the Materials Project"}, {"formula": "NaZnP3O9", "space_group": "I-43d", "share_of_atoms": 0.333, "formation_energy_eV_per_atom": -2.3, "structure_is_from": "the Materials Project"}, {"formula": "Na2H2P2O7", "space_group": "Fddd", "share_of_atoms": 0.155, "formation_energy_eV_per_atom": -2.112, "structure_is_from": "the Materials Project"}, {"formula": "Na(H3PO4)(H2PO4)", "space_group": "P2_1/c", "share_of_atoms": 0.095, "formation_energy_eV_per_atom": -1.775, "structure_is_from": "the Materials Project"}], "energy_above_that_mixture_meV_per_atom": -4}, "measured": ["Measured: volume 10.75 Å³/atom (diffraction)."], "structure": {"cell": {"a": 6.523, "b": 6.484, "c": 6.687, "alpha": 83.99, "beta": 66.47, "gamma": 87.5}, "sites": [["Na", "2i", 0.1885, 0.3411, 0.261], ["Zn", "2i", 0.2177, 0.8527, 0.8768], ["H", "2i", 0.0773, 0.7145, 0.2973], ["P", "2i", 0.2384, 0.3588, 0.7804], ["P", "2i", 0.3353, 0.8785, 0.3647], ["O", "2i", 0.1171, 0.4098, 0.6291], ["O", "2i", 0.1352, 0.1698, 0.9459], ["O", "2i", 0.1626, 0.8825, 0.5948], ["O", "2i", 0.2292, 0.7944, 0.2162], ["O", "2i", 0.2648, 0.5372, 0.8968], ["O", "2i", 0.452, 0.0794, 0.2522], ["O", "2i", 0.4851, 0.2906, 0.6223]], "relaxed_in": "r²SCAN", "before_relaxation": {"source": "a calculated one from the Materials Project", "space_group": "P-1", "cell": {"a": 6.563, "b": 6.618, "c": 6.83, "alpha": 84.19, "beta": 66.52, "gamma": 88.52}, "sites": [["Na", "2i", 0.2158, 0.3535, 0.2576], ["Zn", "2i", 0.2165, 0.8513, 0.8731], ["H", "2i", 0.0658, 0.7092, 0.2993], ["P", "2i", 0.2421, 0.358, 0.7829], ["P", "2i", 0.3332, 0.8759, 0.3639], ["O", "2i", 0.119, 0.4081, 0.6344], ["O", "2i", 0.1342, 0.1724, 0.9481], ["O", "2i", 0.1639, 0.8776, 0.5924], ["O", "2i", 0.2256, 0.7899, 0.2201], ["O", "2i", 0.2764, 0.5358, 0.8924], ["O", "2i", 0.4519, 0.0753, 0.2523], ["O", "2i", 0.4853, 0.2888, 0.625]]}}, "notes_on_the_results": {"notes": ["DFT reaches this structure both by itself and after a learned potential has taken the relaxation's first steps. No distortion of lower symmetry was looked for, except any that an order of spins or orbitals brings, so the crystal may be unstable against one.", "Through its 7 O, Na shares edges with 1 Na, 2 Zn and 1 P, and corners with 2 Zn and 5 P. Through its 6 O, Zn shares edges with 2 Na and 1 Zn, and corners with 2 Na and 6 P. Through its 4 O, P1 shares an edge with 1 Na, and corners with 2 Na, 3 Zn and 1 P (P–O–P 137°). Through its 4 O, P2 shares corners with 3 Na, 3 Zn and 1 P (P–O–P 137°).", "The relaxed crystal is itself among the listed phases, one from the Materials Project, and the Materials Project or the COD lists a sample in its space group.", "No moments survive from a start with parallel spins.", "The band gap is indirect, from a point near k = (0.23, 0.54, 0.46) to Γ. The least direct gap lies at Γ. Here k is in the reciprocal axes of the conventional cell."]}, "run_times": {"relaxation_and_ground_state": ["The learned potential PET-MAD, first guess at the structure, which DFT may not use (24 atoms): 19 s on 4 vCPUs (AMD EPYC).", "r²SCAN single point, 3 runs (24 atoms): from 10 s (36 k-points, spin-polarised) to 17 s (150 k-points) on 16 vCPUs (AMD EPYC), summing to 39 s.", "r²SCAN relaxation, 2 runs (24 atoms): 12 s (3×3×3 k-mesh, 10 steps) and 15 s (48 k-points, 7 steps) on 16 vCPUs (AMD EPYC).", "r²SCAN single point with band energies, 3 runs (24 atoms, 48 k-points): from 8 s (bands at 22 k-points) to 16 s (bands at 154 k-points) on 16 vCPUs (AMD EPYC), summing to 32 s.", "Together these used 27 vCPU-minutes."]}}